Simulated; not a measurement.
{"formula": "Cs2RbTlF6", "space_group": "Fm-3m", "property": "electric field gradients and quadrupole couplings", "method": {"name": "r²SCAN", "program": "dft", "known_error": "In our tests on 74 crystals, 83 quadrupole couplings of various elements lay typically 10% from the measured ones, and within 25% four times in five, though small ones can be far off."}, "notes": ["The gradients are for atoms at rest. Vzz is the tensor's principal value of largest size.", "Spin–orbit coupling is left out, which can move the gradients at and beside Tl. In our tests it moved some heavy elements' by next to nothing, and Bi's in Bi₂Se₃ by over half.", "The remaining notes are on the crystal's structure and ground state.", "The gap of a halide in r²SCAN is typically 25 to 35% too narrow, by our tests."], "structure": {"cell": {"a": 9.606}, "sites": [["Cs", "8c", 0.25, 0.25, 0.25], ["Rb", "4a", 0, 0, 0], ["Tl", "4b", 0.5, 0.5, 0.5], ["F", "24e", 0.2746, 0, 0]], "relaxed_in": "r²SCAN", "starting_structure": "a calculated one from the Materials Project"}, "values": {"sites": {"Cs": {"Vzz_1e21_V_per_m2": 0.0}, "Rb": {"Vzz_1e21_V_per_m2": 0.0}, "Tl": {"Vzz_1e21_V_per_m2": 0.0}, "F": {"Vzz_1e21_V_per_m2": 8.05, "asymmetry": 0.0, "Vzz_axis": "along ⟨100⟩ (towards a neighbouring Tl)"}}}, "ground_state": {"method": "r²SCAN", "program": "dft", "energy_above_hull_meV_per_atom": 7, "magnetic_order": "none"}, "notes_on_the_results": {"notes": ["Among the atoms of F, Vzz lies along 3 different directions.", "By Löwdin's projections, F's p orbital along the axis of Vzz holds 1.80 electrons, and the two across it 1.92 each on average. These counts move charge from anions to cations, so they compare only between sites with like neighbours, and to about 0.03 electron. In our tests an imbalance of under 0.2 electron followed the gradient poorly.", "The remaining notes are on the crystal's structure and ground state.", "The crystal lies 7 meV per atom above another structure of this formula, one from OQMD in space group P2_1/c."]}, "run_times": {"this_property": ["r²SCAN single point with electric field gradients (10 atoms, 6×6×6 k-mesh): 11 s on 4 vCPUs (Intel Xeon).", "r²SCAN single point (10 atoms, 6×6×6 k-mesh): 19 s on 4 vCPUs (Intel Xeon).", "Together these used 2.0 vCPU-minutes."]}}